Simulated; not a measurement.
{"formula": "SiO2", "space_group": "C2/c", "property": "orbital make-up of the electronic states", "method": {"name": "r²SCAN, with Löwdin's projections of the states", "program": "our DFT code", "known_error": "In our tests on 61 crystals, our DFT code and VASP agreed within 0.05 eV on a centre and 1 point on a share nine times in ten, but another choice of orbitals often changes a share by 10 to 60% of itself, and typically moves a centre by 0.1 eV, or by 0.3 for an early metal's d and 0.7 for a metal's p."}, "notes": ["Our DFT code projects the states on free atoms' orbitals, made orthogonal by Löwdin's method, and our own script averages over energy, so counts and shares are approximate.", "A shell's centre is the mean energy of the middle 80% of its filled states, over all its element's atoms, and its marks are the means around their 10% and 90% points. Its count includes its share of the bonds, so a formally empty shell has one too.", "What a shell has below the lowest energy that is counted, as in the 2s bands of N, O and F, is left out, so its count can be short.", "Energies are from the valence-band top, and states are counted down to −12 eV. A shell may have gaps between its marks, so its centre is a mean and needn't be a level. Weight in a distant band can pull a mark far out, and the centre too.", "The shares of the highest filled and the lowest empty state are means over any states that are degenerate with them. Those within 0.3 eV can differ, since a flatter band nearby can outweigh that state.", "The remaining notes are on the crystal's structure and ground state.", "The gap in r²SCAN is typically 20 to 30% too narrow, by our tests."], "caution": "Some of these results are doubtful; see the notes after them.", "values": {"filled_shells": {"Si 3p": {"electrons_per_atom": 0.9, "centre_eV": -4.64, "lower_mark_eV": -6.9, "upper_mark_eV": -1.9}, "O 2p": {"electrons_per_atom": 5.2, "centre_eV": -2.76, "lower_mark_eV": -6.8, "upper_mark_eV": -0.5}}, "shares_within_0.3_eV_of_the_valence_band_top_percent": {"O 2p": 98, "Si 3p": 1, "the rest": 1}, "shares_within_0.3_eV_of_the_conduction_band_bottom_percent": {"Si 3p": 6, "O 2p": 2, "the rest": 92}, "shares_of_the_highest_filled_state_percent": {"O 2p": 99, "the rest": 1}, "shares_of_the_lowest_empty_state_percent": {"O 2p": 2, "the rest": 98}}, "structure": {"cell": {"a": 13.871, "b": 4.958, "c": 17.311, "beta": 106.3}, "sites": [["Si", "8f", 0.0203, 0.086, 0.0922], ["Si", "8f", 0.0572, 0.4323, 0.8391], ["Si", "8f", 0.2407, 0.2089, 0.1956], ["O", "4a", 0, 0, 0], ["O", "4e", 0, 0.4567, 0.25], ["O", "8f", 0.0005, 0.1658, 0.6446], ["O", "8f", 0.0537, 0.3337, 0.4031], ["O", "8f", 0.1351, 0.1811, 0.1277], ["O", "8f", 0.1724, 0.3631, 0.846], ["O", "8f", 0.2456, 0.0155, 0.2717]], "relaxed_in": "r²SCAN", "starting_structure": "a calculated one from the Materials Project"}, "ground_state": {"method": "r²SCAN", "program": "our DFT code", "energy_above_hull_meV_per_atom": 12, "magnetic_order": "none"}, "notes_on_the_results": {"notes": ["The rest of the states lies in shells that aren't named, such as most elements' outer s, or in no orbital, as between the atoms. At the conduction-band bottom it is so large that the named shells are a poor description.", "The remaining notes are on the crystal's structure and ground state.", "The crystal's relaxation began in space group P2_1/c with 72 atoms in the primitive cell, and ended within 0.03 Å of the higher symmetry of space group C2/c.", "The crystal lies 12 meV per atom above another structure of this formula, a measured one (COD 9005017) in space group P3_221."]}, "run_times": {"this_property": ["Our DFT code, r²SCAN single point with density of states (36 atoms, 6×6×6 k-mesh, 12×12×12 k-mesh for the density of states): 7.3 min on 16 vCPUs (AMD EPYC)."]}}